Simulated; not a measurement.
{"formula": "RbAg2ZnF8", "space_group": "P-1", "property": "band gap", "method": {"name": "HSE06, without phonons or spin–orbit coupling", "program": "dft", "known_error": "In our tests HSE06 and r²SCAN disagreed on which magnets are half-metals, as on Co₂MnSi and Co₂FeSi, and we have no test of one spin's gap against measurement."}, "notes": ["HSE06 exaggerates a metal's splitting of the spins, and can make a half-metal of one that really has no such gap, or no moments.", "The calculation keeps the crystal's symmetry, so it could miss a gap that needs orbitals or charges to order, or atoms to pair.", "The remaining notes are on the crystal's structure and ground state.", "Without a U, r²SCAN can turn an insulating oxide or halide with moments into a metal.", "r²SCAN can give a metal moments that are too large, or that the real one lacks, and can choose the wrong order."], "caution": "The crystal's structure or ground state is in some doubt; see the notes after the results.", "values": {"band_gap_eV": 0.0, "gap_of_one_spin_eV": 3.28, "sizes_of_the_largest_moments_within_atomic_spheres_μB": {"Ag": 0.32}}, "structure": {"cell": {"a": 4.753, "b": 4.948, "c": 8.142, "alpha": 85.24, "beta": 91.57, "gamma": 85.53}, "sites": [["Rb", "1a", 0, 0, 0], ["Ag", "2i", 0.4623, 0.4853, 0.2956], ["Zn", "1b", 0, 0, 0.5], ["F", "2i", 0.1391, 0.7642, 0.3246], ["F", "2i", 0.1913, 0.7795, 0.7013], ["F", "2i", 0.3173, 0.2435, 0.4813], ["F", "2i", 0.432, 0.2887, 0.8987]], "relaxed_in": "r²SCAN", "starting_structure": "a calculated one from the Alexandria database"}, "ground_state": {"method": "r²SCAN", "program": "dft", "energy_above_hull_meV_per_atom": 75, "band_gap_eV": 0.0, "magnetic_order": "ferromagnetic", "kind_of_order_is_decided_in_this_method": false}, "notes_on_the_results": {"notes": ["It is a half-metal in HSE06: the minority spin has a gap of 3.28 eV, with the Fermi level about 2.1 eV above the gap's lower edge.", "In r²SCAN it is a half-metal too.", "The remaining notes are on the crystal's structure and ground state.", "The magnetic order is undecided, since the lowest states are too close to rank with confidence.", "The ground state's Fermi level lies about 0.4 eV above a gap of about 0.9 eV, with 1 electron between them for every 12 atoms."]}, "run_times": {"this_property": ["HSE06 single point with band energies, 2 runs (12 atoms, 96 k-points, bands at 11 k-points, spin-polarised): 46 to 56 s each on 16 vCPUs (AMD EPYC).", "PBEsol+U single point, 2 runs (12 atoms, 18 k-points, spin-polarised): 4 s each on 4 vCPUs (AMD EPYC).", "PBEsol+U search for the lowest filling of the orbitals (12 atoms, 18 k-points, spin-polarised, light settings): 13 s on 4 vCPUs (AMD EPYC).", "Together these used 29 vCPU-minutes."]}}